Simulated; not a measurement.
{"film": "amorphous In–Hf–Zn oxide (In:Hf:Zn = 3:1:2)", "defect": "one H in an oxygen vacancy", "series": "Single H atoms in oxygen vacancies in amorphous In–Hf–Zn oxide (In:Hf:Zn = 3:1:2), from site to site", "method": "Plane-wave PAW DFT in our DFT code, at the one k-point (¼, ¼, ¼) and at the film's own fixed lattice. r²SCAN found the structures, with the middle of a smooth cutoff at 330 eV in the searches and then at 540 eV. HSE06, DD-PBE0 and HISS are single points at those structures, at 510 eV. DD-PBE0 has 1/ε∞ = 0.251 of exact exchange, by the film's calculated ε∞, and HISS is a double range-separated hybrid. An even number of electrons was relaxed without spin, and then tested for a lower magnetic state in r²SCAN, but in the hybrids only at saddles with a narrow gap. \"HSE06, relaxed\" is no single point, but has each structure converged again in HSE06. At each charge DFT relaxed starting structures about the site, and for a full shell that stayed there a learned potential proposed more. The lowest form at the site was taken, which needn't be the lowest in the cell. Where hops were searched, it then settled, step by step, into any lower minimum that it reaches with its electrons kept, either over less than 0.2 eV or, if that minimum is no hop away, by a way no higher than its lowest hop. Values are for the settled form unless they say otherwise. Only forms with the H on metal were searched, and a hydroxyl beside trapped electrons may lie lower, as one did by 1.1 eV in r²SCAN in a cell of amorphous SnO₂. Further electrons count as the defect's if a metal within 4.2 Å of the H has a good share of them, so their trap may be a new bond beside it. Some starts at −1 moved metals, an O or the H by 1 to 3 Å to make room for one, and how fast such a form arises is unknown. The learned potential followed up only the first round of those starts, and only where that gave a new or lower form. A formation energy has the Fermi level at the conduction edge, counts O from ½O₂ and H from ½H₂ at rest, and has Kumagai and Oba's correction for a charge's images. A level (q/q′) is the Fermi level at which those charges tie. Levels are counted from the same method's conduction edge in the perfect cell, with its atoms at rest, so a negative one is in the gap and a positive one in the band. That edge is at Γ, from a 2×2×2 mesh. Electrons that spread over more than a quarter of the atoms are the band's, and give no value. Atoms' shares and charges, lengths and harmonic wavenumbers are r²SCAN's. A free energy adds the ideal gas and three modes for each atom that comes or goes, and no other change in the film's vibrations or edges. To see whether the glass itself had relaxed, each full shell's form was undone, with any missing O put back in the best of up to 25 holes. A form one hop away wasn't, and may include such a gain. It's the end of one of the lowest few hops, and others may end lower. A metal counts as bonded to O and to H within 2.65 and 2.45 Å for In, 2.75 and 2.45 Å for Hf and 2.5 and 2.25 Å for Zn. A bond to O is broken or made if it passes that by 0.15 Å on both sides. Coordinates are in Å from the O, the vacant site, the H or the middle of two H.", "film's_making": "The film is modelled by 6 cubic and periodic cells of 145 atoms, with no surface and no hydrogen of their own. They're fully oxidised (In at +3, Hf at +4, Zn at +2), so no cation dopes them, and they have no carriers. A learned potential cooled each from a melt, at 30 K/ps from 1,900 to 700 K, at no pressure. Its cations began mixed at random, and cells so small can't show whether they would separate. 1 more of this film's cells was dropped for beginning to crystallise. r²SCAN relaxed the cells to zero pressure, though a cube keeps a shear stress, mostly of 1 to 2 GPa, and aged them: it put a vacancy (neutral, and +2) or a proton at each O, or a hydride beside each metal atom, relaxed, undid that and relaxed again, and kept forms that were over 0.04 eV lower with no O–O or metal–metal bond. A wider search can still find lower ones. A sputtered or ALD film isn't made so, and its structure may differ.", "known_errors": "A random sample of defects was repeated, across some tens of amorphous oxides of In or Sn with various other cations. At the same structures, 34 r²SCAN levels differed in VASP by 0.03 eV, and 70 formation energies by 0.05 (root mean squares; 2 and 4% of the gap). From each method's conduction edge, 136 levels lay on average 0.53 eV higher in r²SCAN than in the RPA with G₀W₀'s edge, and 0.38 higher in HSE06 (20 and 14% of G₀W₀'s gap). DD-PBE0's and HISS's differed from the RPA's by 2 and 4% of it (root mean squares), though their gaps are 19 and 23% wider. None of those was a one-electron level, or that of a hydroxyl's own search. The following tests are of the same methods in amorphous In–Ga–Zn oxides, and not in this film. At 34 sites r²SCAN's search was repeated with twice the effort and another seed. Of their 60 forms, 49 kept their energy within 0.05 eV. Seven came out lower, by up to 0.4 eV (about 30% of r²SCAN's gap), and four higher, by up to 0.75. Forms in five compositions were relaxed again in cells eight times as large, in r²SCAN at the lower cutoff and with no new search. Some bare vacancies then gave their electrons to the band, and fell by 0.4 to 1.5 eV (30% of r²SCAN's gap or more), so the small cell can hold forms that a film wouldn't. They were all three neutral ones whose filled level lay within 0.3 eV of the conduction edge, three of 13 from there to 0.7, and seven of nine at +1 within 0.6, but none of 13 deeper forms. With electrons kept at the defect, 39 levels moved by 0.05 eV (root mean square; 4% of that gap), and 81 formation energies by 0.06, but 20 others, in which more than five atoms move over 0.5 Å, by 0.18 (15%). Those tests were made before starts that rearrange the film were added at −1. With about twice the starts, that form's energy then stayed within 0.05 eV at 11 of 16 sites, fell at two, by up to 0.7 eV (about half of r²SCAN's gap), and rose at three, by up to 0.5. In cells eight times as large, 20 forms with two electrons trapped beside one H were relaxed again too. Five of the nine whose filled level lay over r²SCAN's conduction edge or within 0.3 eV of it gave them to the band, but none of 11 deeper ones. With their electrons kept, their levels moved by 0.05 eV (root mean square; 3% of r²SCAN's gap).", "lab_check": "Nothing that this method gives for defects in this film has been checked against measurements. Against six measured amorphous oxides with Sn or Mg, HSE06's gaps were on average 31% too narrow, and HISS's and DD-PBE0's 12 and 15% off (root mean squares). What follows is of the same method in oxides of In, Ga and Zn alone. We found no measured thermodynamic level or formation energy of this defect in an amorphous film, so those and their trends with composition are unchecked. In crystalline ZnO, r²SCAN makes H on an O site a shallow donor, as is observed. Five of hydrogen's harmonic wavenumbers in crystalline ZnO and In₂O₃ were 5.3% from measured ones in r²SCAN (root mean square, with the stretches' anharmonicity taken out), which just misses our bar of 5%. This defect's two were 8% low and 5% high. HSE06's gap of amorphous InGaZnO₄ is 21% under measured ones, and DD-PBE0's and HISS's are 8 to 9% over.", "cell": {"atoms": "In30 Hf10 Zn20 O85", "side_Å": 12.21, "film's_density_g/cm³": 7.16}, "site": "cell 5, site 60 (In3Zn), an O that was chosen at random, apart from its cell's others", "that_O_in_the_perfect_film": {"its_metals_(and_how_many_O_each_has)": "In at 2.05 Å (5 O), Zn at 2.14 Å (5 O), In at 2.15 Å (6 O), In at 2.21 Å (6 O)", "Bader_charge_e": -1.31, "electron's_potential_energy_over_the_mean_at_O_eV": -0.32, "atoms_within_3.5_Å_xyz": "O 0.00 0.00 0.00; In 0.24 -0.38 -2.00; Zn -1.45 1.51 0.43; In -1.07 -1.51 1.10; In 1.47 0.67 1.51; O 0.57 -0.97 2.54; O -0.18 2.15 1.85; O -2.43 0.08 1.71; O -0.56 2.86 -0.83; O -0.73 -2.35 -1.93; O 1.93 -1.66 -1.83; In 2.16 -2.41 0.11; O 0.34 -3.13 0.86; O 1.32 1.47 -2.60; O -2.87 1.30 -0.92; O 2.10 2.59 0.71; O 3.19 -0.79 0.94; O -2.67 -2.25 -0.02"}, "cell's_gap_eV": {"r²SCAN": 1.5, "HSE06": 2.53, "DD-PBE0": 3.25, "HISS": 3.4, "HSE06, relaxed": 2.57}, "calculated_static_permittivity_in_the_correction": 17.2, "charges": [{"charge": "+1", "starting_structures": "27", "hydrogen_is": "H on metal", "hydrogen": [{"nearest_O_Å": 2.724, "its_metals": "In at 1.83 Å (4 O), In at 2.14 Å (5 O)", "Bader_charge_e": -0.48}], "from_the_chosen_site_Å": 0.25, "film's_change": {"furthest_move": "Zn by 0.51 Å", "move_over_0.5_Å": "1 Zn", "bonds_made": "1 Zn–O"}, "atoms_within_3.5_Å_xyz": "H 0.00 0.00 0.00; In 0.34 -0.33 -1.77; In -0.97 -1.43 1.27; In 1.72 0.79 1.77; Zn -1.64 1.89 0.80; O 0.71 -0.89 2.48; O -0.03 2.15 1.98; O -2.28 0.19 1.87; O -0.62 -2.31 -1.79; O -0.46 2.90 -0.62; O 2.04 -1.59 -1.61; O -2.73 1.36 -0.77; O 1.45 1.52 -2.38; O 0.46 -3.05 0.99; In 2.33 -2.35 0.32; O -2.52 -2.17 0.14; O -0.95 0.29 -3.29", "H's_wavenumbers_cm⁻¹": [1485, 740, 545], "formation_energy_eV": {"r²SCAN": 3.63, "HSE06": 3.61, "DD-PBE0": 3.94, "HISS": 4.21, "HSE06, relaxed": 3.64}, "of_which_the_images'_correction_in_r²SCAN_eV": 0.08, "a_lower_form_one_hop_away": {"hop": "from H on metal to a hydroxyl", "barrier_in_r²SCAN_eV": 0.91, "formation_energy_eV": {"r²SCAN": 2.76, "HSE06": 2.55, "DD-PBE0": 2.88, "HISS": 3.13, "HSE06, relaxed": 2.58}}, "to_add_for_a_free_energy_eV": {"for its O, against 0.2 bar of O₂": {"100 °C": -0.39}, "for its H, against 0.05 bar of H₂": {"100 °C": 0.28}, "note": "Those two gases can't be in equilibrium together. In H₂, water sets a far lower potential for O, which wasn't calculated."}}, {"charge": "0", "starting_structures": "6, of which 3 gave electrons to the conduction band", "hydrogen_is": "H on metal", "hydrogen": [{"nearest_O_Å": 2.654, "its_metals": "In at 1.81 Å (4 O), In at 2.08 Å (4 O)", "Bader_charge_e": -0.42}], "trapped_electrons": {"of_the_highest_filled_level": "In with 4 O has 21% (and gains 0.45 e), In with 5 O has 12% (and gains 0.22 e)", "closest_of_those_metals": "In–In at 3.24 Å, against 3.56 in the perfect film"}, "from_the_chosen_site_Å": 1.28, "film's_change": {"furthest_move": "O by 1.11 Å", "move_over_0.5_Å": "1 O and 1 Zn", "bonds_broken": "2 In–O and 1 Zn–O", "bonds_made": "1 In–O and 1 Zn–O"}, "trapped_electrons'_Kohn–Sham_level_eV": {"r²SCAN": -0.29, "HSE06": -0.79, "DD-PBE0": -1.47, "HISS": -1.3, "HSE06, relaxed": -0.82}, "formation_energy_eV": {"r²SCAN": 4.63, "HSE06": 4.38, "DD-PBE0": 4.4, "HISS": 4.64, "HSE06, relaxed": 4.38}}, {"charge": "−1", "starting_structures": "74, of which 31 gave electrons to the conduction band, 6 went to another place or bonding and 3 trapped their charge elsewhere in the film", "hydrogen_is": "H on metal", "hydrogen": [{"nearest_O_Å": 2.52, "its_metals": "In at 1.75 Å (4 O), In at 2.36 Å (4 O)", "Bader_charge_e": -0.42}], "trapped_electrons": {"of_the_highest_filled_level": "In with 4 O has 19% (and gains 0.64 e), In with 4 O has 15% (and gains 0.55 e)", "closest_of_those_metals": "In–In at 2.74 Å, against 3.56 in the perfect film"}, "from_the_chosen_site_Å": 2.12, "film's_change": {"furthest_move": "O by 1.43 Å", "move_over_0.5_Å": "1 O, 2 Zn and 1 In", "bonds_broken": "3 In–O and 1 Zn–O", "bonds_made": "2 In–O and 3 Zn–O"}, "atoms_within_3.5_Å_xyz": "H 0.00 0.00 0.00; In -0.72 1.05 1.20; In 0.14 -2.28 -0.59; O 1.93 -1.62 0.14; O -0.25 -1.30 -2.38; O 2.04 1.58 -1.05; O -1.96 -0.55 2.02; In -1.95 0.07 -2.17; O 0.03 2.94 0.34; In -3.03 -0.90 0.16; O 0.31 1.00 3.00; O -1.70 -2.71 0.34; Hf 3.27 -0.19 -0.15; O 0.55 -2.41 2.28; O 2.89 0.89 1.57; In 0.46 2.96 -1.74", "H's_wavenumbers_cm⁻¹": [1693, 625, 538], "trapped_electrons'_Kohn–Sham_level_eV": {"r²SCAN": -1.07, "HSE06": -1.73, "DD-PBE0": -2.41, "HISS": -2.32, "HSE06, relaxed": -1.75}, "formation_energy_eV": {"r²SCAN": 4.2, "HSE06": 3.62, "DD-PBE0": 3.31, "HISS": 3.51, "HSE06, relaxed": 3.59}, "of_which_the_images'_correction_in_r²SCAN_eV": 0.07, "to_add_for_a_free_energy_eV": {"for its O, against 0.2 bar of O₂": {"100 °C": -0.39}, "for its H, against 0.05 bar of H₂": {"100 °C": 0.29}, "note": "Those two gases can't be in equilibrium together. In H₂, water sets a far lower potential for O, which wasn't calculated."}}], "level_(+1/−1)_from_the_conduction_edge_eV": {"r²SCAN": 0.28, "HSE06": 0.01, "DD-PBE0": -0.31, "HISS": -0.35, "HSE06, relaxed": -0.03}, "that_level_with_the_lower_forms_one_hop_away_eV": {"r²SCAN": 0.72, "HSE06": 0.53, "DD-PBE0": 0.22, "HISS": 0.19, "HSE06, relaxed": 0.5}, "stable_charge_at_the_conduction_edge,_before_any_hop": {"r²SCAN": "+1", "HSE06": "+1", "DD-PBE0": "−1", "HISS": "−1", "HSE06, relaxed": "−1"}, "those_methods_agree_on_it": false, "formation_energy_of_this_site's_vacancy_with_no_H,_before_any_settling_elsewhere,_by_charge_eV": {"0": {"r²SCAN": 3.42, "HSE06": 3.1, "DD-PBE0": 3.11, "HISS": 3.44, "HSE06, relaxed": 3.09}}, "energy_of_filling_it_from_H₂,_for_each_H,_with_electrons_at_the_conduction_edge_eV": {"from charge 0 to +1": {"r²SCAN": 0.21, "HSE06": 0.52, "DD-PBE0": 0.83, "HISS": 0.77, "HSE06, relaxed": 0.55}}, "notes": ["At charge 0, in r²SCAN, the highest filled level lies over the conduction edge or within 0.6 eV of it, so in a larger cell the band may take its electrons.", "In DD-PBE0, HISS and relaxed HSE06, the other charge is the stable one after that hop."], "note_on_the_runs": "A run of rough relaxations has up to four, with the time of all and the steps of the longest.", "run_times": ["rough r²SCAN relaxations of a search, in our DFT code, 43 runs (145 atoms): 60 to 2,057 s each on 4 vCPUs (AMD EPYC, Intel Xeon).", "relaxations with a learned potential, and not DFT, 2 runs (145 atoms): 5 to 6 s each on one shared H100.", "r²SCAN relaxation and single point, in our DFT code, 4 runs (145 atoms): 241 to 499 s each on 8 vCPUs (AMD EPYC, Intel Xeon).", "single points in HSE06, DD-PBE0, HISS, with the search for lower states, in our DFT code, 4 runs (145 atoms): 45 to 159 s each on one H100.", "HSE06 relaxation and single point, in our DFT code, 4 runs (145 atoms): 22 to 59 s each on one H100.", "r²SCAN force constants by finite differences, in our DFT code, 3 runs (145 atoms): 233 to 265 s each on 8 vCPUs (AMD EPYC, Intel Xeon).", "the molecule O₂ in each method, in our DFT code (2 atoms): 559 s on 8 vCPUs (Intel Xeon).", "the molecule H₂ in each method, in our DFT code (2 atoms): 128 s on 8 vCPUs (AMD EPYC).", "single points in r²SCAN, HSE06, DD-PBE0, HISS, with the search for lower states, in our DFT code (145 atoms): 112 s on one H100.", "single points in HSE06, with the search for lower states, in our DFT code (145 atoms): 43 s on one H100."]}